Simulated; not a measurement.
{"formula": "Tl5Se2I", "space_group": "I4/mcm", "property": "band gap", "method": {"name": "HSE06, without phonons or spin–orbit coupling, but for the values that name the coupling", "program": "dft", "known_error": "In our tests on ten halides of Tl or Pb, HSE06 without spin–orbit coupling missed the measured gap by 0.3 eV on average, either way."}, "notes": ["The change that spin–orbit coupling makes to the gap is from HSE06 made self-consistent with it.", "In our tests on five halides of Tl or Pb, HSE06's gap with the coupling was 0.4 to 1.0 eV narrower than the measured one."], "structure": {"cell": {"a": 8.671, "c": 13.521}, "sites": [["Tl", "4c", 0, 0, 0], ["Tl", "16l", 0.1436, 0.6436, 0.1399], ["Se", "8h", 0.3385, 0.8385, 0], ["I", "4a", 0, 0, 0.25]], "relaxed_in": "r²SCAN+rVV10", "starting_structure": "a calculated one from the Materials Project"}, "values": {"band_gap_eV": 1.03, "gap_type": "direct", "valence_top_at": "Γ", "conduction_bottom_at": "Γ", "least_direct_gap_eV": 1.03, "band_gap_with_spin_orbit_eV": 0.85, "least_direct_gap_with_spin_orbit_eV": 0.85}, "ground_state": {"method": "r²SCAN+rVV10", "program": "dft", "energy_above_hull_meV_per_atom": 0, "band_gap_eV": 0.91, "band_gap_with_spin_orbit_eV": 0.73, "magnetic_order": "none"}, "run_times": {"this_property": ["HSE06 single point with band energies (16 atoms, 3×3×3 k-mesh, bands at 2 k-points): 41 s on 16 vCPUs (AMD EPYC).", "HSE06 single point (16 atoms, 2×2×2 k-mesh): 13 s on 16 vCPUs (AMD EPYC).", "HSE06+SOC single point (16 atoms, 2×2×2 k-mesh): 77 s on 16 vCPUs (AMD EPYC).", "Together these used 35 vCPU-minutes."]}}